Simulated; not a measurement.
{"formula": "BaCaMgCl6", "space_group": "P-31c", "property": "effective masses", "method": {"name": "r²SCAN+rVV10 without spin–orbit coupling or phonons, as the bare bands' conductivity masses, averaged over each edge's carriers at 300 K", "program": "The DFT code and BoltzTraP2 26.3.1", "known_error": "We have no test on bands as narrow as its holes', whose masses depend strongly on the functional, and whose real carriers often hop as small polarons, while in our tests the electrons' masses of 12 semiconductors were 8% off HSE06's."}, "notes": ["A carrier's mass is the harmonic mean over directions.", "The distance to the next band is the least at one k-point, among the states within 0.1 eV of the edge.", "Coordinates of k are in the reciprocal axes of the conventional cell.", "The remaining notes are on the crystal's structure and ground state.", "The gap of a halide in r²SCAN+rVV10 is typically 25 to 35% too narrow, by our tests."], "values": {"electron_mass_mₑ": 0.74, "electron_masses_by_direction_mₑ": {"in the ab plane": 0.71, "along c": 0.81}, "electron_density_of_states_mass_mₑ": 0.84, "effective_density_of_conduction_states_at_300_K_per_cm3": 1.9e+19, "conduction_bottom_at": "Γ", "distance_to_the_next_conduction_band_eV": 0.18, "hole_mass_mₑ": 5.8, "hole_masses_by_direction_mₑ": {"in the ab plane": 15, "along c": 2.6}, "hole_density_of_states_mass_mₑ": 13, "effective_density_of_valence_states_at_300_K_per_cm3": 1.1e+21, "valence_top_at": "near k = (0.33, 0, 0)", "distance_to_the_next_valence_band_eV": 0.0}, "structure": {"cell": {"a": 6.804, "c": 12.964}, "sites": [["Ba", "2b", 0, 0, 0], ["Ca", "2c", "1/3", "2/3", 0.25], ["Mg", "2d", "2/3", "1/3", 0.25], ["Cl", "12i", 0.0229, 0.3783, 0.6372]], "relaxed_in": "r²SCAN+rVV10", "starting_structure": "a calculated one from the Alexandria database"}, "ground_state": {"method": "r²SCAN+rVV10", "program": "dft", "energy_above_hull_meV_per_atom": 46, "magnetic_order": "none"}, "run_times": {"this_property": ["r²SCAN+rVV10 single point with band energies, 5 runs (18 atoms, 32 k-points): from 13 s (bands at 24 k-points) to 57 s (bands at 320 k-points) on 16 vCPUs (Intel Xeon), summing to 2.9 min.", "r²SCAN+rVV10 single point with band energies (18 atoms, 32 k-points, bands at 1 k-point): 17 s on 4 vCPUs (Intel Xeon).", "BoltzTraP2, band interpolation and Boltzmann transport (18 atoms, 14 bands, 221 irreducible k-points): 5 s on 4 vCPUs (AMD EPYC).", "Together these used 47 vCPU-minutes."]}}